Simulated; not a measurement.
{"series": "Ions by the loss of NMe2 from MCp(NMe2), in the gas", "what_changes": "the central atom, M", "about": "These values are gathered from the members' own records, and the series may have further members that aren't given here. A pair of members is compared in the methods that have both. The methods disagree on it if two put it in opposite orders, each by more than any stated margin, and it's otherwise too close to tell if one is within that margin. Signs are counted likewise. A percentage is null where the mean size is within the margin. Agreement between methods doesn't show that they're right.", "quantities": [{"quantity": "the threshold at 0 K of dissociative attachment, with the electron on what is lost, in eV", "methods_and_checks": ["A threshold is the least energy that an electron has to bring for the parts at rest, with no barrier or resonance calculated, and a negative one means that the step gives out energy. Single points in PySCF, in a triple-zeta basis with diffuse functions (quadruple zeta for CCSD(T)), on ωB97X-D3(BJ) structures, with a shared spin–orbit shift and, unless the value is vertical, zero-point energy. A member may never have been made. Each ion has the lowest form that any start reached. Other isomers weren't searched for, and may lie lower. Thresholds of attachment aren't checked against measurements."], "members": [{"member": "e⁻ + TiCp(NMe2) → TiCp + NMe2⁻", "note": "The doublet of TiCp lies too close to its quartet to be sure of its spin.", "ωB97M-V": 3.21, "PBE0-D3(BJ)": 3.17, "r²SCAN-D4": 3.2, "B2GP-PLYP-D3(BJ)": 3.24, "CCSD(T)": 3.33}, {"member": "e⁻ + ZrCp(NMe2) → ZrCp + NMe2⁻", "note": "The doublet of ZrCp lies too close to its quartet to be sure of its spin.", "ωB97M-V": 3.35, "PBE0-D3(BJ)": 3.24, "r²SCAN-D4": 3.2, "B2GP-PLYP-D3(BJ)": 3.55, "CCSD(T)": 3.49}, {"member": "e⁻ + HfCp(NMe2) → HfCp + NMe2⁻", "note": "In ωB97M-V, HfCp(NMe2) is a mixture of spins (⟨S²⟩ is 0.33, against 0.00 for a pure singlet), and no energy is corrected for that. In the reference determinant of CCSD(T), HfCp is a mixture of spins (⟨S²⟩ is 0.97, against 0.75 for a pure doublet), which makes CCSD(T) and B2GP-PLYP-D3(BJ) less sure.", "ωB97M-V": 3.39, "PBE0-D3(BJ)": 3.37, "r²SCAN-D4": 3.36, "B2GP-PLYP-D3(BJ)": 3.51, "CCSD(T)": 3.31}], "agreement": {"margin": 0.05, "all methods": {"on_each_member's_sign": {"agree": 3, "disagree": 0}, "on_each_pair's_order": {"agree": 0, "disagree": 1, "too_close_to_tell": 2}}, "PBE0-D3(BJ) against ωB97M-V": {"on_each_member's_sign": {"agree": 3, "disagree": 0}, "on_each_pair's_order": {"agree": 2, "disagree": 0, "too_close_to_tell": 1}, "mean_difference": -0.0567, "mean_absolute_difference_as_percent_of_the_mean_size": 1.7, "mean_absolute_difference_in_changes_between_members_as_percent_of_their_mean_size": 50.0}, "r²SCAN-D4 against ωB97M-V": {"on_each_member's_sign": {"agree": 3, "disagree": 0}, "on_each_pair's_order": {"agree": 1, "disagree": 0, "too_close_to_tell": 2}, "mean_difference": -0.0633, "mean_absolute_difference_as_percent_of_the_mean_size": 1.9, "mean_absolute_difference_in_changes_between_members_as_percent_of_their_mean_size": 77.8}, "B2GP-PLYP-D3(BJ) against ωB97M-V": {"on_each_member's_sign": {"agree": 3, "disagree": 0}, "on_each_pair's_order": {"agree": 2, "disagree": 0, "too_close_to_tell": 1}, "mean_difference": 0.117, "mean_absolute_difference_as_percent_of_the_mean_size": 3.5, "mean_absolute_difference_in_changes_between_members_as_percent_of_their_mean_size": 94.4}, "CCSD(T) against ωB97M-V": {"on_each_member's_sign": {"agree": 3, "disagree": 0}, "on_each_pair's_order": {"agree": 1, "disagree": 0, "too_close_to_tell": 2}, "mean_difference": 0.06, "mean_absolute_difference_as_percent_of_the_mean_size": 3.4, "mean_absolute_difference_in_changes_between_members_as_percent_of_their_mean_size": 122.2}}}, {"quantity": "the threshold at 0 K of dissociative ionisation, in eV", "methods_and_checks": ["A threshold is the least energy that an electron has to bring for the parts at rest, with no barrier or resonance calculated, and a negative one means that the step gives out energy. Single points in PySCF, in a triple-zeta basis with diffuse functions (quadruple zeta for CCSD(T)), on ωB97X-D3(BJ) structures, with a shared spin–orbit shift and, unless the value is vertical, zero-point energy. A member may never have been made. Each ion has the lowest form that any start reached. Other isomers weren't searched for, and may lie lower. The check that follows covers only the members that are marked as within it. On 16 measured thresholds of dissociative ionisation (of halomethanes, three hydrides and three carbonyls), ωB97M-V is off by a mean of 0.25 eV (2.1%), which passes the limit of 3% that was set beforehand, as do its trends."], "members": [{"member": "e⁻ + TiCp(NMe2) → TiCp⁺ + NMe2 + 2 e⁻", "ωB97M-V": 9.08, "PBE0-D3(BJ)": 9.07, "r²SCAN-D4": 9.13, "B2GP-PLYP-D3(BJ)": 9.22, "CCSD(T)": 9.42}, {"member": "e⁻ + ZrCp(NMe2) → ZrCp⁺ + NMe2 + 2 e⁻", "ωB97M-V": 9.16, "PBE0-D3(BJ)": 9.12, "r²SCAN-D4": 9.1, "B2GP-PLYP-D3(BJ)": 9.34, "CCSD(T)": 9.44}, {"member": "e⁻ + HfCp(NMe2) → HfCp⁺ + NMe2 + 2 e⁻", "note": "The methods disagree on the spin of HfCp⁺: the triplet is lower in PBE0-D3(BJ) and r²SCAN-D4, by up to 0.08 eV. The relaxed HfCp⁺ is taken as the singlet in every method. In ωB97M-V, HfCp(NMe2) is a mixture of spins (⟨S²⟩ is 0.33, against 0.00 for a pure singlet), and no energy is corrected for that. Its own record has more doubts.", "ωB97M-V": 9.82, "PBE0-D3(BJ)": 9.67, "r²SCAN-D4": 9.66, "B2GP-PLYP-D3(BJ)": 9.9, "CCSD(T)": 9.99}], "agreement": {"margin": 0.05, "all methods": {"on_each_member's_sign": {"agree": 3, "disagree": 0}, "on_each_pair's_order": {"agree": 2, "disagree": 0, "too_close_to_tell": 1}}, "PBE0-D3(BJ) against ωB97M-V": {"on_each_member's_sign": {"agree": 3, "disagree": 0}, "on_each_pair's_order": {"agree": 2, "disagree": 0, "too_close_to_tell": 1}, "mean_difference": -0.0667, "mean_absolute_difference_as_percent_of_the_mean_size": 0.7, "mean_absolute_difference_in_changes_between_members_as_percent_of_their_mean_size": 18.9}, "r²SCAN-D4 against ωB97M-V": {"on_each_member's_sign": {"agree": 3, "disagree": 0}, "on_each_pair's_order": {"agree": 2, "disagree": 0, "too_close_to_tell": 1}, "mean_difference": -0.0567, "mean_absolute_difference_as_percent_of_the_mean_size": 1.0, "mean_absolute_difference_in_changes_between_members_as_percent_of_their_mean_size": 28.4}, "B2GP-PLYP-D3(BJ) against ωB97M-V": {"on_each_member's_sign": {"agree": 3, "disagree": 0}, "on_each_pair's_order": {"agree": 3, "disagree": 0}, "mean_difference": 0.133, "mean_absolute_difference_as_percent_of_the_mean_size": 1.4, "mean_absolute_difference_in_changes_between_members_as_percent_of_their_mean_size": 13.5}, "CCSD(T) against ωB97M-V": {"on_each_member's_sign": {"agree": 3, "disagree": 0}, "on_each_pair's_order": {"agree": 2, "disagree": 0, "too_close_to_tell": 1}, "mean_difference": 0.263, "mean_absolute_difference_as_percent_of_the_mean_size": 2.8, "mean_absolute_difference_in_changes_between_members_as_percent_of_their_mean_size": 23.0}}}, {"quantity": "the threshold at 0 K of dissociative attachment, with the electron on what remains, in eV", "methods_and_checks": ["A threshold is the least energy that an electron has to bring for the parts at rest, with no barrier or resonance calculated, and a negative one means that the step gives out energy. Single points in PySCF, in a triple-zeta basis with diffuse functions (quadruple zeta for CCSD(T)), on ωB97X-D3(BJ) structures, with a shared spin–orbit shift and, unless the value is vertical, zero-point energy. A member may never have been made. Each ion has the lowest form that any start reached. Other isomers weren't searched for, and may lie lower. Thresholds of attachment aren't checked against measurements."], "members": [{"member": "e⁻ + TiCp(NMe2) → TiCp⁻ + NMe2", "note": "The methods disagree on the spin of TiCp⁻: the quintet is lower in PBE0-D3(BJ) and r²SCAN-D4, by up to 0.15 eV. The relaxed TiCp⁻ is taken as the triplet in every method. In r²SCAN-D4, TiCp⁻ slid away from the electronic state that it started in.", "ωB97M-V": 3.13, "PBE0-D3(BJ)": 3.24, "r²SCAN-D4": 3.21, "B2GP-PLYP-D3(BJ)": 3.26, "CCSD(T)": 3.25}, {"member": "e⁻ + ZrCp(NMe2) → ZrCp⁻ + NMe2", "note": "In ωB97M-V, ZrCp⁻ is a mixture of spins (⟨S²⟩ is 2.20, against 2.00 for a pure triplet), and no energy is corrected for that.", "ωB97M-V": 3.17, "PBE0-D3(BJ)": 3.03, "r²SCAN-D4": 2.96, "B2GP-PLYP-D3(BJ)": 3.34, "CCSD(T)": 3.12}, {"member": "e⁻ + HfCp(NMe2) → HfCp⁻ + NMe2", "note": "In ωB97M-V, HfCp(NMe2) is a mixture of spins (⟨S²⟩ is 0.33, against 0.00 for a pure singlet), and no energy is corrected for that. In the reference determinant of CCSD(T), HfCp⁻ is a mixture of spins (⟨S²⟩ is 2.22, against 2.00 for a pure triplet), which makes CCSD(T) and B2GP-PLYP-D3(BJ) less sure.", "ωB97M-V": 3.63, "PBE0-D3(BJ)": 3.28, "r²SCAN-D4": 3.22, "B2GP-PLYP-D3(BJ)": 3.68, "CCSD(T)": 3.43}], "agreement": {"margin": 0.05, "all methods": {"on_each_member's_sign": {"agree": 3, "disagree": 0}, "on_each_pair's_order": {"agree": 1, "disagree": 1, "too_close_to_tell": 1}}, "PBE0-D3(BJ) against ωB97M-V": {"on_each_member's_sign": {"agree": 3, "disagree": 0}, "on_each_pair's_order": {"agree": 1, "disagree": 0, "too_close_to_tell": 2}, "mean_difference": -0.127, "mean_absolute_difference_as_percent_of_the_mean_size": 6.0, "mean_absolute_difference_in_changes_between_members_as_percent_of_their_mean_size": 92.0}, "r²SCAN-D4 against ωB97M-V": {"on_each_member's_sign": {"agree": 3, "disagree": 0}, "on_each_pair's_order": {"agree": 1, "disagree": 0, "too_close_to_tell": 2}, "mean_difference": -0.18, "mean_absolute_difference_as_percent_of_the_mean_size": 7.0, "mean_absolute_difference_in_changes_between_members_as_percent_of_their_mean_size": 98.0}, "B2GP-PLYP-D3(BJ) against ωB97M-V": {"on_each_member's_sign": {"agree": 3, "disagree": 0}, "on_each_pair's_order": {"agree": 2, "disagree": 0, "too_close_to_tell": 1}, "mean_difference": 0.117, "mean_absolute_difference_as_percent_of_the_mean_size": 3.5, "mean_absolute_difference_in_changes_between_members_as_percent_of_their_mean_size": 24.0}, "CCSD(T) against ωB97M-V": {"on_each_member's_sign": {"agree": 3, "disagree": 0}, "on_each_pair's_order": {"agree": 2, "disagree": 0, "too_close_to_tell": 1}, "mean_difference": -0.0433, "mean_absolute_difference_as_percent_of_the_mean_size": 3.7, "mean_absolute_difference_in_changes_between_members_as_percent_of_their_mean_size": 64.0}}}]}